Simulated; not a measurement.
{"title": "Ga(CH₃)₂* → GaCH₃* + CH₃*, at the two atoms of one dimer (Si–Ga(CH₃)₂ and Si–CH₃) on Si(001)-2×1", "sort": "decomposition of an adsorbed fragment", "process": "epitaxy on Si from the vapour, or its doping, pretreatment or contamination", "equation": "Ga(CH₃)₂* → GaCH₃* + CH₃*", "surface": "Si(001)-2×1: rows of dimers, eight to a cell. It is clean but for the reacting site. The site is the two atoms of one dimer (Si and Si), of which the first bears Ga(CH₃)₂ and the second CH₃. In the equation, * marks a group on the surface.", "series": [{"series": "decomposition of an adsorbed fragment, as the reaction changes (crystal: Si; face: (001)-2×1; cover of the other sites: none; site: the two atoms of one dimer; other atom's group: CH₃)", "what_changes": "the reaction", "here": "Ga(CH₃)₂* → GaCH₃* + CH₃*, at the two atoms of one dimer (Si–Ga(CH₃)₂ and Si–CH₃)"}, {"series": "decomposition of an adsorbed fragment, as the crystal changes (reaction: Ga(CH₃)₂* → GaCH₃* + CH₃*; face: (001)-2×1; cover of the other sites: none; site: the two atoms of one dimer; other atom's group: CH₃)", "what_changes": "the crystal", "here": "Si, at the two atoms of one dimer (Si–Ga(CH₃)₂ and Si–CH₃)"}, {"series": "decomposition of an adsorbed fragment, as the crystal changes (reaction: Ga(CH₃)₂* → GaCH₃* + CH₃*; face: (001)-2×1; cover of the other sites: none; other atom's group: CH₃; strain: that of growth on Si; at the two atoms of one dimer (Si–Ga(CH₃)₂ and Si–CH₃))", "what_changes": "the crystal", "here": "Si"}, {"series": "decomposition of an adsorbed fragment, as the site changes (reaction: Ga(CH₃)₂* → GaCH₃* + CH₃*; crystal: Si; face: (001)-2×1; cover of the other sites: none; other atom's group: CH₃)", "what_changes": "the site", "here": "at the two atoms of one dimer (Si–Ga(CH₃)₂ and Si–CH₃)"}, {"series": "decomposition of an adsorbed fragment, as the top layers change (reaction: Ga(CH₃)₂* → GaCH₃* + CH₃*; crystal: Si; face: (001)-2×1; cover of the other sites: none; site: the two atoms of one dimer; other atom's group: CH₃)", "what_changes": "the top layers", "here": "the crystal's own, at the two atoms of one dimer (Si–Ga(CH₃)₂ and Si–CH₃)"}], "method": {"slab": "The slab has 7 atomic layers, and was built at the bulk's r²SCAN+rVV10 lattice constants. Its lowest two layers are held, as is the underside's ending of H. The top's reconstruction and cover were chosen, and weren't tested against others. For this record DFT relaxed all but the 64 held atoms of the slab's 157 (GaSi₁₁₂C₃H₄₁), in a periodic cell of 15.37 by 15.37 Å at 90° (2.36 nm²) that is 27.5 Å high.", "dft": "Plane-wave PAW DFT in our DFT code, with a cutoff of 510 eV (around which the plane waves fade out), the single k-point (0.25, 0.25), Gaussian smearing of 0.02 eV and a dipole correction. Structures were converged on r²SCAN+rVV10's own forces, to 0.03 eV/Å unless a doubt says otherwise, by our optimiser, in which a learned potential only chooses the next point. Each energy is then a single point with a search for lower electronic states, magnetic ones included. The values in HSE06-D3(BJ), rev-vdW-DF2 and RPBE are such single points on r²SCAN+rVV10's structures, and not those methods' own minima or saddles. RPBE has no dispersion term, so can put a state that dispersion binds, as it does a large adsorbed molecule, far too high.", "search": "Paths were searched with the potential PET-MAD (PET-MAD-S 1.6, learned from r²SCAN without spin), with D3(BJ) added. From 13 choices of reacting atoms it relaxed 107 poses with the bonds half made, tried to climb from 16 of them to saddles, and drove the bonds from 10 other starts, and found 5 paths, repeats included. The choices were of these sorts: the group's CH₃ moves to a surface Si atom that is two bonds from its site, and its Ga atom bonds to a surface Si atom that is bonded to its site; the group's CH₃ moves to a surface Si atom that is two bonds from its site, and its Ga atom bonds to a surface Si atom that is two bonds from its site; the group's CH₃ moves to a surface Si atom that is two bonds from its site, and its Ga atom bonds to a surface Si atom that is three or more bonds from its site; the group's CH₃ moves to a surface Si atom that is three or more bonds from its site, and its Ga atom bonds to a surface Si atom that is bonded to its site; the group's CH₃ moves to a surface Si atom that is three or more bonds from its site, and its Ga atom bonds to a surface Si atom that is two bonds from its site; the group's CH₃ moves to a surface Si atom that is three or more bonds from its site, and its Ga atom bonds to a surface Si atom that is three or more bonds from its site. 2 of the lowest paths were then tried in DFT. The record gives one that runs downhill from the gas if there is one, and otherwise the lowest, preferring those without side reactions. Each saddle has a negative curvature in DFT, and was followed down on both sides. A lower path, or another reaction altogether, may exist.", "zero_point_terms": "They are harmonic, from the vibrations of 18 atoms at and around the reacting bonds, with all the others held. Each is for r²SCAN+rVV10's own states, and needn't suit a method whose value is between others.", "warnings": "The optimiser's points go through the program's interface for dynamics, which can warn of a trajectory's energy whenever the search jumps to an unrelated structure. A real change of electronic state at a given structure shows against its single point, and is then listed as a doubt."}, "known_errors": ["This sort of step missed our check against measurements. Against a barrier that we estimated from the measured lifetime of SiH₃ on Si(001) and an assumed prefactor, with zero-point terms added and the lowest of our mechanisms, r²SCAN+rVV10 was 0.34 eV too low (36% of its size). On the same structures the error was 0.34 eV (37%) in HSE06-D3(BJ), 0.53 eV (56%) in rev-vdW-DF2, 0.40 eV (43%) in RPBE.", "In 94 random steps of this kind, a second search with two to four times the tries found a path more than 0.1 eV lower, or one with no barrier, in 6, where barriers averaged 1.0 eV. Six slower ones hadn't ended, and neither search can find a mechanism that wasn't among its routes.", "On our structures, mostly of non-metals, VASP's single points repeated 133 of r²SCAN+rVV10's barriers to 0.008 eV on average (1% of their mean size), and 159 reaction energies to 0.012 eV (1%). A finer k-mesh moved such values by under 0.01 eV on average (under 1%), and by 0.17 eV at most.", "Energies are electronic ones, extrapolated to no smearing, with no zero-point, thermal or entropy terms and no spin–orbit coupling. They hold for this slab and coverage, and the slab's size wasn't varied for this case."], "doubts": ["Some of these results are doubtful; see the notes after them."], "reacting_bonds": {"site_and_mechanism": "the group's CH₃ moves to a surface Si atom that is three or more bonds from its site, and its Ga atom bonds to a surface Si atom that is two bonds from its site", "bonds_to_form": ["C150–Si10", "Ga149–Si15"], "bonds_to_break": ["Ga149–C150"]}, "outcome": "One saddle was found on the path.", "values": [{"quantity": "barrier", "definition": "The energy of the saddle less that of the surface before the step.", "eV": {"r²SCAN+rVV10": 0.19, "HSE06-D3(BJ)": 0.21, "rev-vdW-DF2": 0.19, "RPBE": 0.31}, "agreement": "The slab's 3 methods with dispersion span 0.02 eV, or 11% of r²SCAN+rVV10's value.", "zero_point_term_to_add_eV": {"r²SCAN+rVV10": -0.01}}, {"quantity": "reverse barrier", "definition": "The energy of the saddle less that of the path's end.", "eV": {"r²SCAN+rVV10": 1.39, "HSE06-D3(BJ)": 1.26, "rev-vdW-DF2": 1.06, "RPBE": 1.1}, "agreement": "The slab's 3 methods with dispersion span 0.33 eV, or 24% of r²SCAN+rVV10's value.", "zero_point_term_to_add_eV": {"r²SCAN+rVV10": -0.06}}, {"quantity": "reaction energy", "definition": "The energy of the path's end less that of the surface before the step. It's negative where the step releases energy. The product is the minimum in which this path ends, relaxed again from a start with unpaired spins, and may not be the lowest.", "eV": {"r²SCAN+rVV10": -1.21, "HSE06-D3(BJ)": -1.05, "rev-vdW-DF2": -0.86, "RPBE": -0.78}, "agreement": "The slab's 3 methods with dispersion agree on the sign, and span 0.35 eV, or 29% of r²SCAN+rVV10's value. RPBE, without dispersion, has the same sign as r²SCAN+rVV10.", "zero_point_term_to_add_eV": {"r²SCAN+rVV10": 0.05}}, {"quantity": "reaction energy to the lowest product found", "definition": "The same equation's energy, to the lowest product of a separate search over sites and conformers, which a learned potential proposed and DFT relaxed. No path to that product was calculated. This case's series take this value. Its route or site, before it relaxed: the group's CH₃ moves to a surface Si atom that is three or more bonds from its site, and its Ga atom bonds to a surface Si atom that is two bonds from its site. In it Si7 is bonded to Si23, Si19, Si8 and Ga149; Si8 is bonded to C150, Si24, Si20 and Si7; Ga149 is bonded to C154, Si11, Si7 and Si23; C150 is bonded to H153, H151, H152 and Si8.", "eV": {"r²SCAN+rVV10": -1.45, "HSE06-D3(BJ)": -1.36, "rev-vdW-DF2": -1.32, "RPBE": -1.19}, "agreement": "The slab's 3 methods with dispersion agree on the sign, and span 0.13 eV, or 9% of r²SCAN+rVV10's value. RPBE, without dispersion, has the same sign as r²SCAN+rVV10."}], "rate_constants": {"about": "log₁₀ of rates in s⁻¹ over one saddle at one site, by harmonic transition-state theory. Each takes its method's energies, and r²SCAN+rVV10's quantum vibrations of the atoms that the zero-point terms cover, with those under 50 cm⁻¹ raised to that. The spread is that of the methods with dispersion. It isn't the whole error, since tunnelling, other paths, anharmonic motion and the other atoms' entropy are left out. None is given where a barrier is too low for the theory, or from a molecule that the method binds by under 3kT. They haven't been checked against measurements, and aren't rates of growth or etching.", "tables": [{"of": "From the surface before the step over the saddle.", "rates": [{"celsius": 400, "log10_per_second": {"r²SCAN+rVV10": 10.8, "HSE06-D3(BJ)": 10.6, "rev-vdW-DF2": 10.8, "RPBE": 9.9}, "spread_in_decades": 0.2}, {"celsius": 600, "log10_per_second": {"r²SCAN+rVV10": 11.1, "HSE06-D3(BJ)": 11.0, "rev-vdW-DF2": 11.1, "RPBE": 10.4}, "spread_in_decades": 0.1}, {"celsius": 800, "log10_per_second": {"r²SCAN+rVV10": 11.3, "HSE06-D3(BJ)": 11.2, "rev-vdW-DF2": 11.3, "RPBE": 10.7}, "spread_in_decades": 0.1}, {"celsius": 1000, "log10_per_second": {"r²SCAN+rVV10": 11.5, "HSE06-D3(BJ)": 11.4, "rev-vdW-DF2": 11.4, "RPBE": 11.0}, "spread_in_decades": 0.1}]}, {"of": "Backwards from the path's end over the saddle.", "rates": [{"celsius": 400, "log10_per_second": {"r²SCAN+rVV10": 3.4, "HSE06-D3(BJ)": 4.4, "rev-vdW-DF2": 5.9, "RPBE": 5.6}, "spread_in_decades": 2.5}, {"celsius": 600, "log10_per_second": {"r²SCAN+rVV10": 5.7, "HSE06-D3(BJ)": 6.5, "rev-vdW-DF2": 7.7, "RPBE": 7.4}, "spread_in_decades": 2.0}, {"celsius": 800, "log10_per_second": {"r²SCAN+rVV10": 7.2, "HSE06-D3(BJ)": 7.8, "rev-vdW-DF2": 8.8, "RPBE": 8.6}, "spread_in_decades": 1.6}, {"celsius": 1000, "log10_per_second": {"r²SCAN+rVV10": 8.2, "HSE06-D3(BJ)": 8.8, "rev-vdW-DF2": 9.6, "RPBE": 9.4}, "spread_in_decades": 1.4}]}]}, "notes": ["The search met a form of the surface 0.09 eV below the one that it began from, and energies count from the lower. A state that doesn't share that form may be too high by about as much.", "HSE06-D3(BJ)'s values are less sure, since the program warned of the surface before the step, the path's start, the saddle and the path's end (dispersion reference change)."], "states": {"about": "All of these are r²SCAN+rVV10's, unless a key names another method. An atom's number is its place in the cell, and a bonded neighbour is any atom within about 1.3 times the sum of the covalent radii, which at a saddle can be a mere contact. Energies count from the surface before the step, with any arriving gas far away. An imaginary wavenumber is from DFT's curvature along a direction that the optimiser's model gave, so its size is a lower limit. Bader's charges are left out where their basins were doubtful, and on a slab with covalent bonds between like atoms, where their signs can mislead. Löwdin's are on another scale, and are too positive by the electrons that their orbitals miss, as their mean shows. Atoms' moments are Hirshfeld's. A slab's gap and edges are those of the whole thin slab at its k-points, surface states and underside included, so they aren't the material's own. Those points omit Γ, so they can overstate even the slab's gap, and serve only to compare states. The dipole is the whole cell's, and is positive where its positive end is on top.", "in_order": [{"state": "the surface before the step", "is": "a minimum", "energy_eV": 0.0, "lengths_Å": {"C150–Si10": 3.47, "Ga149–Si15": 4.35, "Ga149–C150": 1.97}, "bonded_neighbours_Å": {"Si10": "Si22 2.33, Si26 2.33, Si9 2.35", "Si15": "Si16 2.32, Si31 2.38, Si27 2.39", "Ga149": "C154 1.95, C150 1.97, Si11 2.40", "C150": "H152 1.09, H153 1.09, H151 1.09, Ga149 1.97"}, "loewdin_charges_e": {"Si10": 0.26, "Si15": -0.16, "Ga149": 0.69, "C150": -0.75, "mean of all atoms": 0.04}, "gap_eV": {"r²SCAN+rVV10": 0.7, "HSE06-D3(BJ)": 1.07}, "band_edges_from_the_vacuum_eV": {"r²SCAN+rVV10": {"highest_filled": -5.1, "lowest_empty": -4.4}, "HSE06-D3(BJ)": {"highest_filled": -5.28, "lowest_empty": -4.21}}, "dipole_e_Å": 0.06}, {"state": "the path's start", "is": "a minimum", "energy_eV": 0.0, "lengths_Å": {"C150–Si10": 3.47, "Ga149–Si15": 4.35, "Ga149–C150": 1.97}, "bonded_neighbours_Å": {"Si10": "Si22 2.33, Si26 2.33, Si9 2.35", "Si15": "Si16 2.32, Si31 2.38, Si27 2.39", "Ga149": "C154 1.95, C150 1.97, Si11 2.40", "C150": "H152 1.09, H153 1.09, H151 1.09, Ga149 1.97"}, "loewdin_charges_e": {"Si10": 0.26, "Si15": -0.16, "Ga149": 0.69, "C150": -0.75, "mean of all atoms": 0.04}, "gap_eV": {"r²SCAN+rVV10": 0.7, "HSE06-D3(BJ)": 1.07}, "dipole_e_Å": 0.06}, {"state": "the saddle", "is": "a saddle", "energy_eV": 0.19, "lengths_Å": {"C150–Si10": 2.42, "Ga149–Si15": 4.13, "Ga149–C150": 2.12}, "angles_deg": {"Ga149–C150–Si10": 153, "C150–Ga149–Si15": 107}, "imaginary_wavenumber_per_cm": 179, "bonded_neighbours_Å": {"Si10": "Si26 2.35, Si22 2.35, Si9 2.46, C150 2.42", "Si15": "Si16 2.33, Si31 2.38, Si27 2.39", "Ga149": "C154 1.95, C150 2.12, Si11 2.39", "C150": "H151 1.09, H152 1.09, H153 1.09, Ga149 2.12, Si10 2.42"}, "loewdin_charges_e": {"Si10": 0.3, "Si15": -0.17, "Ga149": 0.68, "C150": -0.73, "mean of all atoms": 0.04}, "gap_eV": {"r²SCAN+rVV10": 0.74, "HSE06-D3(BJ)": 1.12}, "dipole_e_Å": 0.31}, {"state": "the path's end", "is": "a minimum", "energy_eV": -1.21, "lengths_Å": {"C150–Si10": 1.88, "Ga149–Si15": 2.47, "Ga149–C150": 4.29}, "bonded_neighbours_Å": {"Si10": "C150 1.88, Si22 2.36, Si26 2.37, Si9 2.40", "Si15": "Si27 2.37, Si16 2.38, Si31 2.39, Ga149 2.47", "Ga149": "C154 1.96, Si15 2.47, Si11 2.47, Si27 3.00", "C150": "H153 1.09, H152 1.09, H151 1.09, Si10 1.88"}, "loewdin_charges_e": {"Si10": 0.38, "Si15": -0.03, "Ga149": 0.4, "C150": -0.72, "mean of all atoms": 0.04}, "moments_muB": {"cell": 0.0, "Si16": -0.58, "Si9": 0.56}, "gap_eV": {"r²SCAN+rVV10": 0.62, "HSE06-D3(BJ)": 0.95}, "dipole_e_Å": 0.26, "other_bonds_since_the_reactants": "Si27–Ga149 formed"}]}, "structures": {"about": "Positions in Å of the reacting groups and the atoms that hold them, with the vacuum along +z. The slab is periodic in its plane, so two bonded atoms may be printed a cell apart. The minima and saddles are r²SCAN+rVV10's.", "the path's start": "Si9 0.63 7.69 15.28; Si10 2.87 7.69 14.55; Si11 8.33 7.69 15.01; Si15 8.29 11.49 15.22; Si16 10.51 11.55 14.53; Si22 3.73 5.66 13.78; Si26 3.73 9.72 13.78; Si27 7.81 9.64 13.78; Si31 7.78 13.34 13.81; Ga149 7.24 7.74 17.15; C150 5.27 7.74 17.05; H151 4.94 6.86 16.50; H152 4.80 7.74 18.03; H153 4.95 8.63 16.50; C154 8.15 7.76 18.88", "the saddle": "Si9 0.71 7.69 15.38; Si10 3.09 7.69 14.74; Si11 8.30 7.69 14.96; Si15 8.28 11.48 15.22; Si16 10.50 11.55 14.54; Si22 3.71 5.67 13.72; Si26 3.71 9.70 13.71; Si27 7.80 9.66 13.75; Si31 7.78 13.34 13.81; Ga149 6.93 7.96 16.91; C150 4.90 7.76 16.35; H151 5.18 7.59 15.31; H152 4.53 6.91 16.91; H153 4.52 8.75 16.62; C154 7.13 8.44 18.78", "the path's end": "Si9 0.82 7.69 14.93; Si10 3.22 7.67 15.00; Si11 8.38 7.83 15.01; Si15 8.46 11.37 15.02; Si16 10.83 11.51 14.89; Si22 3.72 5.71 13.78; Si26 3.76 9.64 13.81; Si27 7.85 9.61 13.55; Si31 7.77 13.35 13.87; Ga149 7.61 9.62 16.53; C150 3.84 7.58 16.78; H151 4.93 7.49 16.78; H152 3.43 6.70 17.27; H153 3.56 8.47 17.34; C154 6.25 9.86 17.92"}, "notes_on_the_results": {"doubts": ["A further relaxation, which began with an unpaired electron on each lone dangling bond, lowered the path's end by 0.23 eV in r²SCAN+rVV10, and the values use that form. The way to it wasn't calculated, and any other state with two such bonds may be too high by about as much.", "The program warned of the lowest product in HSE06-D3(BJ) (dispersion reference change)."]}, "run_times": ["relaxations with the learned potential PET-MAD and D3(BJ) (157 atoms): 150 s on 8 vCPUs (Intel Xeon).", "r²SCAN+rVV10 relaxation in our DFT code, with the learned potential PET-MAD choosing the steps, 18 runs (157 to 159 atoms): 74 to 689 s each on 16 vCPUs (AMD EPYC, Intel Xeon, Intel Xeon Platinum 8488C).", "r²SCAN+rVV10 single point in our DFT code, with a search for lower electronic states, 22 runs (157 atoms): 177 to 1,280 s each on 16 vCPUs (AMD EPYC, Intel Xeon).", "search for the step's paths with the learned potential PET-MAD and D3(BJ) (157 atoms): 3,920 s on 16 vCPUs (AMD EPYC).", "r²SCAN+rVV10 search for saddles and their ends in our DFT code, with the learned potential PET-MAD choosing the steps, 2 runs (157 atoms): 1,877 to 2,927 s each on 16 vCPUs (Intel Xeon).", "rev-vdW-DF2 single point in our DFT code, with a search for lower electronic states, 2 runs (157 atoms): 127 to 162 s each on 16 vCPUs (AMD EPYC, Intel Xeon).", "RPBE single point in our DFT code, with a search for lower electronic states, 2 runs (157 atoms): 79 to 159 s each on 16 vCPUs (AMD EPYC, Intel Xeon).", "HSE06-D3(BJ) single point in our DFT code, with a search for lower electronic states, 2 runs (157 atoms): 772 to 1,864 s each on 16 vCPUs (AMD EPYC, Intel Xeon).", "rev-vdW-DF2 single points on 2 structures in our DFT code, with a search for lower electronic states (157 atoms): 282 s on 16 vCPUs (AMD EPYC).", "RPBE single points on 2 structures in our DFT code, with a search for lower electronic states (157 atoms): 572 s on 16 vCPUs (Intel Xeon).", "HSE06-D3(BJ) single points on 2 structures in our DFT code, with a search for lower electronic states (157 atoms): 1,379 s on 16 vCPUs (AMD EPYC).", "r²SCAN+rVV10 force constants by finite differences in our DFT code, 6 runs (157 atoms): 1,608 to 12,864 s each on 16 vCPUs (AMD EPYC, Intel Xeon).", "rev-vdW-DF2 single points on 3 structures in our DFT code, with a search for lower electronic states (157 atoms): 354 s on 16 vCPUs (AMD EPYC).", "RPBE single points on 3 structures in our DFT code, with a search for lower electronic states (157 atoms): 368 s on 16 vCPUs (Intel Xeon).", "HSE06-D3(BJ) single points on 3 structures in our DFT code, with a search for lower electronic states (157 atoms): 76 s on one H100.", "search for the lowest product with the learned potential PET-MAD and D3(BJ) (157 atoms): 476 s on 16 vCPUs (Intel Xeon)."]}